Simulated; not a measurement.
{"formula": "MgN2I2", "space_group": "C2/m", "property": "band gap", "method": {"name": "HSE06, without phonons or spin–orbit coupling, but for the values that name the coupling", "program": "dft"}, "notes": ["The change that spin–orbit coupling makes to the gap is from HSE06 made self-consistent with it.", "Coordinates of k are in the reciprocal axes of the conventional cell."], "structure": {"cell": {"a": 7.175, "b": 4.149, "c": 10.142, "beta": 98}, "sites": [["Mg", "2a", 0, 0, 0], ["N", "4i", 0.0603, 0, 0.4724], ["I", "4i", 0.366, 0, 0.1664]], "relaxed_in": "r²SCAN+rVV10", "starting_structure": "a calculated one from the Alexandria database"}, "values": {"band_gap_eV": 4.56, "gap_type": "indirect", "valence_top_at": "Γ", "conduction_bottom_at": "zone-boundary point k = (0.5, 0.5, 0)", "least_direct_gap_eV": 5.06, "least_direct_gap_at": "zone-boundary point k = (0.5, 0.5, 0)", "band_gap_with_spin_orbit_eV": 4.18, "least_direct_gap_with_spin_orbit_eV": 4.82}, "ground_state": {"method": "r²SCAN+rVV10", "program": "dft", "energy_above_hull_meV_per_atom": 11, "band_gap_eV": 4.11, "band_gap_with_spin_orbit_eV": 3.77, "magnetic_order": "none"}, "notes_on_the_results": {"on_the_method": {"known_error": "In our tests on ten ionic halides to which it gave 4 to 6 eV, HSE06 was 1.1 to 2.6 eV narrower than the measured band gap."}}, "run_times": {"this_property": ["HSE06 single point with band energies, 2 runs (5 atoms): 10 s (30 k-points, bands at 1 k-point) and 22 s (36 k-points, bands at 4 k-points) on 16 vCPUs (Intel Xeon).", "HSE06+SOC single point with band energies (5 atoms, 30 k-points, bands at 1 k-point): 19 s on 16 vCPUs (AMD EPYC).", "Together these used 14 vCPU-minutes."]}}